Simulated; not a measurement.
{"formula": "NH4Br", "space_group": "P-43m", "property": "refractive index and optical absorption", "method": {"name": "r²SCAN+rVV10 by independent particles, moved to HSE06's gap, without excitons, local fields, phonons or spin–orbit coupling", "program": "dft", "known_error": "In our tests on three crystals of molecules or rare-gas atoms the refractive index was 6 to 9% too high, partly because their relaxed cells are denser than the measured ones."}, "notes": ["The onsets rest on HSE06's gap, which is too narrow in such crystals, and leave out excitons, which lower a real edge and so take back much of that error, or reverse it. In our two tests, that gap lay 0.3 and 0.4 eV above the measured edge of absorption.", "The remaining notes are on the crystal's structure and ground state.", "In a crystal of molecules, the gap in r²SCAN+rVV10 was typically 35 to 45% narrower than by G₀W₀ in our tests."], "caution": "Some of these results are doubtful; see the notes after them.", "structure": {"cell": {"a": 3.985}, "sites": [["N", "1a", 0, 0, 0], ["H", "4e", 0.1496, 0.1496, 0.1496], ["Br", "1b", 0.5, 0.5, 0.5]], "relaxed_in": "r²SCAN+rVV10", "starting_structure": "a measured one, of the deuterated compound, from the Crystallography Open Database"}, "values": {"refractive_index_at_long_wavelengths": 1.74, "electronic_permittivity": 3.01, "refractive_index_at_589_nm": 1.76, "abbe_number": 40, "onset_of_direct_absorption_at_1_per_μm_eV": 5.59, "onset_above_band_gap_eV": 0.09, "onset_of_direct_absorption_at_10_per_μm_eV": 6.32, "direct_absorption_at_589_nm_per_μm": 0, "efficiency_of_an_ideal_solar_cell_0.5_μm_thick_by_direct_absorption_percent": 0.0}, "measured": ["Measured on NH4Br (solid, Pm-3m): electronic permittivity 2.9.", "Measured on NH4Br (solid, Pm-3m): refractive index 1.711 (single crystal, at 589.3 nm, 300 K).", "Measured on NH4Br (solid, Pm-3m): refractive index 1.711 (at 589 nm, cubic).", "Measured on NH4Br (B2, Pm-3m): refractive index 1.7108 (at 589 nm)."], "ground_state": {"method": "r²SCAN+rVV10", "program": "dft", "energy_above_hull_meV_per_atom": 0, "magnetic_order": "none"}, "notes_on_the_results": {"notes": ["Every transition is moved up by 0.71 eV, which makes the least direct gap 5.58 eV, as in HSE06. The band gap in HSE06 is 5.50 eV, and without phonons nothing is absorbed between the two.", "The transition across r²SCAN+rVV10's least direct gap, at Γ, is allowed: its Kane energy 2|p|²/m is 9.64 eV, as a mean over polarisations. That is summed over the 3 transitions within about 0.03 eV of the lowest.", "Up to 13 eV, the mean ε₂, smoothed by 0.1 eV, has peaks of 6.8 at 8.5 eV and 7.5 at 10.5 eV.", "Spin–orbit coupling, which is left out, narrows the band gap by 0.09 eV, and may move the onsets by as much."]}, "run_times": {"this_property": ["HSE06 single point with band energies (6 atoms, 5×5×5 k-mesh, bands at 2 k-points): 6 s on 16 vCPUs (AMD EPYC).", "r²SCAN+rVV10 single point with independent-particle optics (6 atoms, 256 k-points, 24 bands, k·p interpolation between the k-points): 11 s on 4 vCPUs (AMD EPYC).", "r²SCAN+rVV10 single point with independent-particle optics (6 atoms, 256 k-points, 1 k-point for the optics, 11 empty bands): 5 s on 4 vCPUs (AMD EPYC).", "Together these used 2.7 vCPU-minutes."]}}